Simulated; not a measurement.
{"fragment": "RuF5", "formula": "RuF5", "covered_by": "Si*, 14 in the cell, or 14.4 a nm²", "face": "CsCl-type RuSi(110)", "about": "Part of a network of reactions for the thermal atomic layer deposition of RuSi on itself. The slab was cut from the crystal at rev-vdW-DF2's lattice (a = 2.931 Å), and is 6.3 Å thick, with its lowest 50% of atoms held and Ru and Si outermost. In rev-vdW-DF2 it had the lowest surface energy of 8 endings of 5 low-index faces that aren't polar, each in its smallest cell, at chemical potentials midway between those of the film's equilibria with its two neighbouring solids. In rev-vdW-DF2's tests of this slab with Cl, CO and an adatom, a finer k-mesh than the energies' moved an energy of adsorption by up to 0.03 eV (1.5%), a wider cell (where the site was the same) by 0.02 eV (1.1%), and more held layers by 0.04 eV (2.2%), where the percentages are of those energies' mean size. The film is taken to be this form of the crystal, though it may grow in another, or be amorphous.", "method": "Plane-wave PAW DFT in our DFT code. rev-vdW-DF2 made the structures and vibrations, from starts that learned potentials proposed, and r²SCAN+rVV10, optB88-vdW and RPBE are single points on those structures. optB88-vdW is close kin to rev-vdW-DF2, so their agreement shows little. RPBE has no dispersion, so it binds large fragments too weakly, to the slab and to each other. A star marks what is adsorbed. Energies are electronic, with no zero-point energy unless they say so. PET-MAD ran with D3 dispersion. The slab is Ru32Si32, with its lowest 32 atoms held, in a cell of 0.97 nm² by 25 Å, with a dipole correction. Its k-mesh is 2×2 shifted for structures and 3×3 for energies, which are extrapolated from a Gaussian smearing of 0.2 eV. Each energy had a search for lower electronic states. rev-vdW-DF2's also tested for a magnet, and the other methods have spin only where it found one. In a bond or a structure the slab's atoms are marked (s) and the layer's (l), and z is from the slab's highest atom under the layer alone. Atoms count as bonded within 1.22 times the sum of their covalent radii plus 0.1 Å, and hollows of different stacking aren't told apart. Wavenumbers are with the slab held still, so by the reduced mass the stretch of a bond to one of its atoms is too low, by up to about half where that atom is much the lighter. The layer is held still too, so the stretch of a heavy atom's bond to one of its light atoms can be several times too low. The layer serves as the surface. Its atoms stay near their places in the lowest arrangement found in which all touch the slab, and none of the slab's moves by over about 1.8 Å. Each energy is taken against that layer alone. Whatever the equation names is added to the whole layer. Whether such a layer would form, or last at a process's temperature, isn't tested here.", "the_layer_alone_in_rev-vdW-DF2": {"copies_by_their_bonds": {"Si to 1 Ru and 1 Si": 10, "Si to 2 Ru and 1 Si": 4}, "contacts_of_bonding_length_between_copies": {"Si–Si": 22}}, "known_errors": ["Against 9 binding energies of H, O and small molecules on Ru, Rh and Ir, derived from measurements, the mean absolute error was 0.33 eV (29% of the mean size) in rev-vdW-DF2, 0.49 (43%) in r²SCAN+rVV10, 0.33 (29%) in optB88-vdW and 0.29 (25%) in RPBE. In rev-vdW-DF2, all of them were too strong. RPBE's error is mostly that of NH₃ and two alkanes, which it binds too weakly or not at all. In rev-vdW-DF2, 7 differences between them of over 0.2 eV (0.61 on average) were 25% off, and 100% had the right sign. So rev-vdW-DF2 missed our pass mark (0.2 eV and 25%, with differences under 50% off and 85% right in sign). Trends between faces are barely tested. No measured case had a halogen, a precursor or a large ligand, or was on Mo or a compound.", "In all 26 whole reactions that were checked against tabulated enthalpies (of metal halides, carbonyls and RuO₄), all four methods put the way from the gaseous precursor to the film too far uphill, by a mean 1.6 to 1.9 eV a molecule (47% to 57% of the mean size). Their spread doesn't show this error, and how it's shared among the steps is unknown.", "That check is of clean faces. Among spectators only two values were checked, water's binding among O on Ru and CO's barrier to burning among O on Rh (with 0.44 of a layer, against the measured 0.5), and the mean absolute error was 0.18 eV (20% of the mean size) in rev-vdW-DF2, 0.33 (37%) in r²SCAN+rVV10, 0.18 (21%) in optB88-vdW and 0.27 (30%) in RPBE. These are too few for a pass.", "A lower arrangement may exist. A fragment that is no step's reactant has seldom had such a start.", "Of 161 random states and tops on covered faces, a search twice as long from another seed found one lower by over 0.1 eV for 29 (18%), by 1.12 eV at most, and only a higher one for 25. It found one for 1 of the 2 that had none.", "In 14 random cases with no spin in the narrower cells, VASP's r²SCAN+rVV10 gave the saddles' heights over their two ends within 0.008 eV of this program's on average (1.0% of their mean size), and 0.04 eV at worst."], "search": "The learned potential PET-MAD relaxed 112 starts, and then 96 changes to the lowest. The starts brought the free molecule down onto the layer, and as that could bond its centre to the surface, 72 more were docked. Another learned potential relaxed the lowest again, with more starts. DFT relaxed 5 of the proposed structures.", "reaction": "RuF5(g) → RuF5*", "its_energy_eV": {"covered": {"rev-vdW-DF2": -5.27, "r²SCAN+rVV10": -5.37, "optB88-vdW": -5.56, "RPBE": -3.97, "range": "1.59 eV, 32% of their mean size (0.29 eV without RPBE)", "signs": "agree"}}, "in_rev-vdW-DF2": {"bonded": "Ru to 2 Si; F to 1 Si (×4)", "bonds_to_the_slab_Å": {"Ru1–Si(l)": [2.4, 2.51], "F2–Si(l)": [1.79], "F4–Si(l)": [1.75], "F5–Si(l)": [1.77], "F6–Si(l)": [1.78]}, "own_bonds_Å": {"Ru1–F2": 2.09, "Ru1–F3": 1.93, "Ru1–F4": 2.13, "Ru1–F5": 2.17, "Ru1–F6": 2.16}, "bader_charge_e": -2.71, "bader_charges_e": {"Ru1": 1.01, "F2": -0.78, "F3": -0.58, "F4": -0.78, "F5": -0.8, "F6": -0.79}, "work_function_eV": {"the_layer_alone": 4.31, "with_it": 6.02}, "structure_Å": "Ru1 0.00 0.00 4.24; F2 0.56 2.01 4.12; F3 0.05 0.31 6.14; F4 -0.67 -1.99 4.60; F5 -1.86 1.10 4.32; F6 1.98 -0.85 4.34; Si(l) -0.79 -1.93 2.85; Si(l) 0.48 -0.09 1.89; Si(l) 0.22 2.55 2.45; Si(l) -2.18 1.89 2.76; Si(l) 2.64 -1.00 2.70"}, "notes": ["So that value says nothing of the layer's effect, and isn't given."], "doubts": ["Some of these results are doubtful; see the notes after them."], "notes_on_the_results": {"doubts": ["In rev-vdW-DF2 1 of 5 starts of RuF5* didn't stay as they were. The lowest of those became RuF* + 4 F*, 3.61 eV below the given state, which may be short-lived.", "On PET-MAD 34 of 112 starts of RuF5* broke up, so it may split as it lands. Its state is only the lowest that stayed whole."]}, "run_times": ["a search for a fragment's layers with the learned potential PET-MAD (84 atoms): 1,604 s on 16 vCPUs (AMD EPYC).", "anneals by molecular dynamics, and relaxations with a learned potential, and not DFT (78 atoms): 102 s on one shared H100.", "relaxations with a learned potential, and not DFT, 2 runs (78 to 84 atoms): 2 to 16 s each on one shared H100.", "rev-vdW-DF2 relaxation of a slab in our DFT code, 10 runs (78 to 84 atoms): 53 to 335 s each on 16 vCPUs (AMD EPYC, Intel Xeon).", "rev-vdW-DF2 single point on a slab in our DFT code, with a search for lower electronic states, 4 runs (78 to 84 atoms): 32 to 358 s each on 16 vCPUs (AMD EPYC, Intel Xeon).", "a search for a fragment's poses with the learned potential PET-MAD (84 atoms): 1,617 s on 16 vCPUs (Intel Xeon).", "r²SCAN+rVV10 single point on a slab in our DFT code, with a search for lower electronic states, 2 runs (78 to 84 atoms): 114 to 135 s each on 16 vCPUs (AMD EPYC).", "optB88-vdW single point on a slab in our DFT code, with a search for lower electronic states, 2 runs (78 to 84 atoms): 37 to 40 s each on 16 vCPUs (AMD EPYC).", "RPBE single point on a slab in our DFT code, with a search for lower electronic states, 2 runs (78 to 84 atoms): 26 to 67 s each on 16 vCPUs (AMD EPYC, Intel Xeon).", "rev-vdW-DF2 force constants of an adsorbate by finite differences in our DFT code (84 atoms): 349 s on 16 vCPUs (AMD EPYC)."]}